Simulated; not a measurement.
{"formula": "NaLiSn2Se4", "space_group": "Fmm2", "property": "relaxed structure and formation energy", "method": {"name": "r²SCAN+rVV10", "program": "dft"}, "notes": ["A learned potential took the relaxation's first steps, and DFT finished it. No distortion of lower symmetry was looked for, except any that an order of spins or orbitals brings, so the crystal may be unstable against one.", "The values with spin–orbit coupling rest on a further run, with no atom moved. All the others leave it out.", "The hull is built from a list of measured and predicted phases of these elements, in the same method. Most of those were relaxed by a learned potential and then loosely by DFT, which in a few left the potential's cell as it was.", "The states at the Fermi level are averaged over about 0.1 eV.", "A label such as Se1 counts that element's sites, in the structure's order.", "The formation energy is relative to bcc Na, bcc Li, grey Sn and trigonal Se.", "Our list of phases has no other structure of this formula, so none was compared."], "structure": {"cell": {"a": 8.166, "b": 10.572, "c": 9.085}, "sites": [["Na", "4a", 0, 0, 0], ["Li", "4a", 0, 0, 0.4505], ["Sn", "8b", 0.25, 0.25, 0.1972], ["Se", "8c", 0, 0.2352, 0.5076], ["Se", "8d", 0.2434, 0, 0.2705]], "relaxed_in": "r²SCAN+rVV10", "before_relaxation": {"source": "a calculated one from the Alexandria database", "space_group": "Fmm2", "cell": {"a": 8.324, "b": 10.6, "c": 9.462}, "sites": [["Na", "4a", 0, 0, 0], ["Li", "4a", 0, 0, 0.4459], ["Sn", "8b", 0.25, 0.25, 0.2014], ["Se", "8c", 0, 0.2329, 0.5184], ["Se", "8d", 0.2421, 0, 0.2794]]}}, "values": {"formation_energy_eV_per_atom": -0.773, "energy_above_hull_meV_per_atom": 58, "cohesive_energy_eV_per_atom": 3.33, "band_gap_eV": 0.0, "states_at_fermi_level_per_eV_per_atom": 0.15, "unenhanced_sommerfeld_coefficient_mJ_per_K2_per_mol_of_atoms": 0.36, "density_g_per_cm3": 4.94, "volume_Å3_per_atom": 24.51, "magnetic_order": "none", "formation_energy_with_spin_orbit_eV_per_atom": -0.77, "band_gap_with_spin_orbit_eV": 0.0, "states_at_fermi_level_with_spin_orbit_per_eV_per_atom": 0.16, "dimensions_of_bonding": 3, "is_polar": true, "nearest_neighbours_Å": {"Li–Se": 2.54, "Sn–Se": 2.68, "Na–Se": 2.8}, "neighbours": {"Na": "6 Se (2 at 2.80, 2 at 2.96 and 2 at 3.16 Å) [NaSe₆ octahedron, uneven bonds, angles 78 to 96°]", "Li": "4 Se (2 at 2.54 and 2 at 2.57 Å) [LiSe₄, with angles of 97, 101 and 156°]", "Sn": "6 Se (2 at 2.68, 2 at 2.73 and 2 at 3.48 Å)", "Se1": "1 Li at 2.54 Å, 4 Sn (2 at 2.68 and 2 at 3.48 Å) and 1 Na at 2.80 Å", "Se2": "1 Li at 2.57 Å, 2 Sn at 2.73 Å and 2 Na at 2.96 and 3.16 Å"}, "shortest_distances_of_other_pairs_Å": {"Na–Sn": 3.79}, "lowest_mixture_of_other_formulas": [{"formula": "Li2SnSe3", "space_group": "Cc", "share_of_atoms": 0.375, "formation_energy_eV_per_atom": -0.949, "structure_is_from": "the Materials Project"}, {"formula": "Na2SnSe3", "space_group": "C2/c", "share_of_atoms": 0.375, "formation_energy_eV_per_atom": -0.949, "structure_is_by_analogy": true}, {"formula": "SnSe", "space_group": "Pnma", "share_of_atoms": 0.25, "formation_energy_eV_per_atom": -0.478, "structure_is_from": "the Materials Project"}], "energy_above_that_mixture_meV_per_atom": 58}, "notes_on_the_results": {"notes": ["Through its 6 Se, Na shares edges with 1 Li and 8 Sn, and corners with 4 Na (Na–Se–Na 174°) and 4 Li. Through its 4 Se, Li shares edges with 1 Na and 4 Sn, and corners with 4 Na and 4 Sn. Through its 6 Se, Sn shares edges with 4 Na, 2 Li and 4 Sn, and corners with 2 Li and 6 Sn (Sn–Se–Sn 152 to 165°).", "No moments survive from a start with parallel spins.", "Its electrons could fill whole bands, but these overlap the next by at least 0.99 eV."], "on_the_method": {"known_error": "On compounds with a large volume per atom in our tests, it missed measured formation enthalpies by 0.06 eV per atom and volumes by 1.7% on average. Its competing phases and elements may have used any of our builds. Put on one zero, their energies agreed within 0.13 meV per atom in nine of ten, but about one magnetic run in fifty ended in another state."}}, "run_times": {"relaxation_and_ground_state": ["The learned potential PET-MAD, first guess at the structure, which DFT may not use (8 atoms): 10 s on 4 vCPUs (AMD EPYC).", "r²SCAN+rVV10 single point, 4 runs (8 atoms): from 10 s (4×4×4 k-mesh, spin-polarised) to 21 s (192 k-points, spin-polarised, light settings) on 4 vCPUs (AMD EPYC), summing to 57 s.", "r²SCAN+rVV10 relaxation (8 atoms, 6×6×6 k-mesh, 7 steps): 11 s on 16 vCPUs (AMD EPYC).", "r²SCAN+rVV10 single point with band energies (8 atoms, 245 k-points, bands at 183 k-points): 11 s on 16 vCPUs (AMD EPYC).", "r²SCAN+rVV10 single point with density of states (8 atoms, 5×5×5 k-mesh, 10×10×10 k-mesh for the density of states): 7 s on 16 vCPUs (AMD EPYC).", "r²SCAN+rVV10+SOC single point with density of states (8 atoms, 5×5×5 k-mesh, 10×10×10 k-mesh for the density of states): 21 s on 16 vCPUs (AMD EPYC).", "Together these used 18 vCPU-minutes."]}}